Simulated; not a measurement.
{"formula": "BiSe2", "space_group": "C2/m", "property": "point defect", "of": {"defect": "P on Se's site", "site": ["Se", "4i", 0.4181, 0, 0.0426]}, "method": {"name": "DD-RSH-CAM supercell at one k-point, with the atoms held where r²SCAN+rVV10 left them after a search in PBEsol, and corrected for its size", "program": "VASP 6.6.1, with our DFT code for the band gap and the permittivities, and pydefect 0.10.1 for the correction", "known_error": "Four deep acceptors' levels were 0.4 to 1.2 eV deeper than measured."}, "notes": ["Charges from +3 to −1 were calculated, in a supercell of 48 atoms whose images lie 10.9 Å apart. There, at one mean-value k-point, away from Γ, VASP relaxed 17 defect structures with PBEsol, and then, with r²SCAN+rVV10, the best at each charge that the defect held. A relaxation stops, often at its first step in the second functional, once it is predicted to gain under 4 meV more in the first or 8 meV in the second, and that gain is counted. One that runs out of steps may have up to 50 meV left. The size correction (after Kumagai and Oba) uses a static permittivity of 16 to 101 by axis, from our DFT code's perturbation theory with r²SCAN. That functional gives this crystal a direct gap of only 0.54 eV, so the permittivity is a rough one, from a coarse k-mesh that avoids the points of high symmetry. Of two sites it is on the one that is lowest at a charge of −1, by 0.56 eV in PBEsol. Its other charges were started only there, and on another site its levels may differ.", "Only the nearest neighbours are listed, so longer bonds may be left out.", "The remaining notes are on the crystal's structure and ground state.", "A crystal with this formula and space group has been made, but this one began from another, predicted structure, and needn't have the same arrangement of atoms.", "The ground state's two gaps alone don't show whether spin–orbit coupling has inverted the bands.", "Without spin–orbit coupling, the gap in r²SCAN+rVV10 of a compound of Pb, Bi or Po can be far wider than the real one, as it is in PbTe and Bi₂Te₃.", "With spin–orbit coupling a gap in r²SCAN+rVV10 is usually too narrow, unless the bands are inverted, so it needn't be nearer the real one than the gap without."], "caution": "Some of these results are doubtful; see the notes after them.", "values": {"host_band_gap_eV": 0.68}, "structure": {"cell": {"a": 10.944, "b": 4.174, "c": 9.276, "beta": 127.7}, "sites": [["Bi", "4i", 0.0419, 0, 0.3251], ["Se", "4i", 0.3126, 0, 0.3795], ["Se", "4i", 0.4181, 0, 0.0426]], "relaxed_in": "r²SCAN+rVV10", "starting_structure": "a calculated one from the Alexandria database"}, "ground_state": {"method": "r²SCAN+rVV10", "program": "our DFT code", "energy_above_hull_meV_per_atom": 41, "magnetic_order": "none"}, "notes_on_the_results": {"notes": ["Those differ slightly, which adds to the error of any difference between the runs, and can by itself fail a check.", "VASP then ran DD-RSH-CAM on three of the defect's structures and on the perfect cell, with the atoms held. Those are the states that were stable in r²SCAN or might become so, and the hybrid hasn't tested any other charge. The valence-band top is the perfect cell's highest level, moved by r²SCAN's step from its k-point to the true top, and the gap of 0.7 eV is DD-RSH-CAM's by our DFT code. These values leave out spin–orbit coupling, which narrows the ground state's gap by 0.36 eV. DD-RSH-CAM's share of exact exchange falls from 100% at short range to 6% at long range, which is the inverse of the crystal's electronic permittivity, and is half way between at 0.4 Å.", "As the Fermi level rises through the gap, the defect's charge seems to go from +3 to −1. (+3/−1) isn't settled: at a charge of +2, not every starting structure settled in the search for a distortion that traps its electron. The charge of −1 may not be stable at all, since the state at a charge of 0 may lie lower.", "Counting from the valence-band top, the study from r²SCAN+rVV10's energies, in HSE06's gap of 0.8 eV, has (+3/−1) unsettled at 0.47 eV.", "At a charge of −1, it has 1 Se at 2.28 Å and 2 Bi at 2.74 Å, where Se had 1 Se at 2.36 Å. At a charge of +3, it has 3 Se at 2.24 to 2.37 Å, where Se had 1 Se at 2.36 Å, and lies 1.3 Å off the site.", "Not every starting structure settled in the search for a distortion that traps an electron at a charge of +3, so a lower state at a charge of +2 may have been missed.", "These further numbers aren't settled. By DD-RSH-CAM's own states, at +3, +1 and −1, (+3/−1) lies 0.10 eV below the conduction-band bottom.", "The remaining notes are on the crystal's structure and ground state.", "Another structure of this formula, one from the Materials Project in space group C2/m too but with its atoms arranged differently, lies 26 meV per atom below the crystal."]}, "run_times": {"this_property": ["Our DFT code, r²SCAN DFPT permittivity and Born charges with their ground state (6 atoms, 240 k-points, further k-points of its own for the field's response): 63 s on 16 vCPUs (AMD EPYC).", "Our DFT code, RPA@r²SCAN dielectric matrix at one q-point with its ground state (6 atoms, 3 k-points, 699 empty bands, 150 eV screening cutoff): 11 s on 16 vCPUs (Intel Xeon).", "Our DFT code, DD-RSH-CAM single point (6 atoms, 108 k-points): 82 s on 16 vCPUs (Intel Xeon).", "Our DFT code, DD-RSH-CAM's screened stand-in single point with band energies (6 atoms, 108 k-points, bands at 9 k-points): 2.5 min on 16 vCPUs (Intel Xeon).", "Our DFT code, r²SCAN single point, 2 runs (6 atoms): 7 s (72 k-points) and 15 s (240 k-points) on 4 vCPUs (AMD EPYC).", "Our DFT code, r²SCAN single point with band energies (6 atoms, 160 k-points, bands at 226 k-points): 12 s on 16 vCPUs (AMD EPYC).", "Our DFT code, r²SCAN single point with band energies, 2 runs (6 atoms, 160 k-points): 14 s (bands at 60 k-points) and 18 s (bands at 101 k-points) on 4 vCPUs (AMD EPYC).", "Our DFT code, HSE06 single point with band energies (6 atoms, 108 k-points, bands at 9 k-points): 2.4 min on 16 vCPUs (Intel Xeon).", "Our DFT code, r²SCAN single point with band energies (6 atoms, 135 k-points, bands at 4 k-points): 14 s on 4 vCPUs (Intel Xeon).", "Our DFT code, r²SCAN DFPT permittivity and Born charges with their ground state (6 atoms, 60 k-points): 2.0 min on 16 vCPUs (Intel Xeon).", "Our DFT code, r²SCAN DFPT Γ-point phonons with their ground state (6 atoms, 60 k-points): 3.4 min on 16 vCPUs (Intel Xeon).", "pydefect, finite-size charge corrections, 21 runs: 2 to 4 s each on 4 vCPUs (Intel Xeon), summing to 56 s.", "Its runs, timed or not, include those on the perfect crystal, and the semilocal search for the defect's structures."]}}